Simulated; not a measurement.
{"formula": "C12H32Cl2MgN4O6", "space_group": "P-1", "property": "band gap under pressure", "method": {"name": "r²SCAN+rVV10, from cells of slightly less and more volume with the shape and atoms relaxed, at 0 K", "program": "dft", "known_error": "In our tests of r²SCAN on nine mostly stiff crystals without moments, the gap's dE/d ln V was on average 1.0 eV from the measured one and its dE/dP 7 meV per GPa, though a soft crystal's error per GPa can be many times that."}, "notes": ["Its molecules, chains or layers are only weakly bound to one another, so the modulus, and any slope per GPa, is rough.", "The remaining notes are on the crystal's structure and ground state.", "In a crystal of molecules, the gap in r²SCAN+rVV10 was typically 35 to 45% narrower than by G₀W₀ in our tests."], "caution": "Some of these results are doubtful; see the notes after them.", "values": {"gap_slope_with_pressure_meV_per_GPa": -27.8, "gap_slope_with_log_volume_eV": 0.37, "least_direct_gap_slope_with_log_volume_eV": 0.18, "hydrostatic_bulk_modulus_GPa": 13.5}, "structure": {"cell": {"a": 7.847, "b": 7.966, "c": 8.748, "alpha": 90.56, "beta": 90.47, "gamma": 111.9}, "sites": [["N", "2i", 0.1028, 0.2206, 0.5593], ["N", "2i", 0.4664, 0.7589, 0.8022], ["H", "2i", 0.0453, 0.8174, 0.6474], ["H", "2i", 0.0648, 0.3571, 0.0861], ["H", "2i", 0.096, 0.8265, 0.2799], ["H", "2i", 0.076, 0.4106, 0.4062], ["H", "2i", 0.1088, 0.7174, 0.0216], ["H", "2i", 0.1271, 0.7202, 0.4936], ["H", "2i", 0.1953, 0.5709, 0.8134], ["H", "2i", 0.2631, 0.1075, 0.4351], ["H", "2i", 0.3125, 0.5666, 0.6415], ["H", "2i", 0.3092, 0.9196, 0.789], ["H", "2i", 0.3489, 0.3466, 0.447], ["H", "2i", 0.362, 0.2187, 0.6108], ["H", "2i", 0.3783, 0.354, 0.0804], ["H", "2i", 0.3691, 0.4771, 0.8115], ["H", "2i", 0.4282, 0.9091, 0.6195], ["H", "2i", 0.4495, 0.961, 0.219], ["Mg", "1a", 0, 0, 0], ["C", "2i", -0.005, 0.2768, 0.4498], ["C", "2i", 0.0365, 0.1623, 0.6963], ["C", "2i", 0.28, 0.2229, 0.5109], ["C", "2i", 0.3276, 0.5831, 0.7659], ["C", "2i", 0.3827, 0.2255, 0.12], ["C", "2i", 0.4374, 0.9165, 0.7447], ["O", "2i", 0.0303, 0.7554, 0.9531], ["O", "2i", 0.1164, 0.102, 0.7919], ["O", "2i", 0.2529, 0.0787, 0.0972], ["Cl", "2i", 0.2567, 0.6061, 0.1741]], "relaxed_in": "r²SCAN+rVV10", "starting_structure": "a measured one from the Crystallography Open Database"}, "ground_state": {"method": "r²SCAN+rVV10", "program": "dft", "energy_above_hull_meV_per_atom": 122, "band_gap_eV": 4.81, "magnetic_order": "none"}, "notes_on_the_results": {"notes": ["With 2% less and more volume (steps of 0.02 in ln V), and the shape and atoms relaxed, the pressure changes by +0.29 and −0.25 GPa, which is a bulk modulus of 13.5 GPa. Each 1% of volume changes a by 0.48%, b by 0.36% and c by 0.15%, and the angles too.", "The r²SCAN+rVV10 gap changes by −8 meV when squeezed and by +7 meV when stretched, so dE/d ln V is 0.37 eV and dE/dP is −27.8 meV per GPa.", "The least direct gap changes by −5 meV when squeezed and by +2 meV when stretched, so its dE/d ln V is 0.18 eV and its dE/dP is −13.1 meV per GPa. The two sides differ, so that slope is rough.", "A slope of under 1 eV in the volume is within the method's error, so even its sign is unsure."]}, "run_times": {"this_property": ["r²SCAN+rVV10 relaxation in a fixed cell, 11 runs (57 atoms, 90 k-points): from 45 s (1 step) to 3.3 min (7 steps) on 16 vCPUs, summing to 15 min.", "r²SCAN+rVV10 single point with band energies, 3 runs (57 atoms, 3×3×3 k-mesh, bands at 49 k-points): 10 to 28 s each on 16 vCPUs, summing to 59 s.", "Together these used 4.4 vCPU-hours."]}}